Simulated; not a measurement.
{"formula": "Sr2ZnAs2", "space_group": "Ibam", "property": "electric field gradients and quadrupole couplings", "method": {"name": "r²SCAN+rVV10", "program": "dft", "known_error": "In our tests on 74 crystals, 83 quadrupole couplings of various elements lay typically 10% from the measured ones, and within 25% four times in five, though small ones can be far off."}, "notes": ["The gradients are for atoms at rest. Vzz is the tensor's principal value of largest size. A coupling is the size of eQVzz/h, for the isotope's tabulated quadrupole moment Q (Stone, IAEA, INDC(NDS)-0833, 2021)."], "caution": "The crystal's structure or ground state is in some doubt; see the notes after the results.", "structure": {"cell": {"a": 6.569, "b": 12.768, "c": 6.334}, "sites": [["Sr", "8j", 0.1949, 0.3605, 0], ["Zn", "4a", 0, 0, 0.25], ["As", "8j", 0.2118, 0.1131, 0]], "relaxed_in": "r²SCAN+rVV10", "starting_structure": "a guess, made by putting other elements into another crystal's structure, and relaxing or resizing it with learned potentials"}, "values": {"sites": {"Sr": {"Vzz_1e21_V_per_m2": -2.33, "asymmetry": 0.61, "isotope": "87Sr", "quadrupole_coupling_size_MHz": 17.2, "highest_NQR_line_MHz": 2.78}, "Zn": {"Vzz_1e21_V_per_m2": 0.53, "asymmetry": 0.11, "isotope": "67Zn", "quadrupole_coupling_size_MHz": 1.55, "highest_NQR_line_MHz": 0.465}, "As": {"Vzz_1e21_V_per_m2": -8.64, "asymmetry": 0.33, "Vzz_axis": "at 89° to its shortest bond (to Zn)", "isotope": "75As", "quadrupole_coupling_size_MHz": 65.0, "highest_NQR_line_MHz": 33.1}}}, "ground_state": {"method": "r²SCAN+rVV10", "program": "dft", "energy_above_hull_meV_per_atom": 0, "magnetic_order": "none"}, "notes_on_the_results": {"notes": ["By Löwdin's projections, As's p orbital along the axis of Vzz holds 1.47 electrons, and the two across it 1.39 each on average. These counts move charge from anions to cations, so they compare only between sites with like neighbours, and to about 0.03 electron. In our tests an imbalance of under 0.2 electron followed the gradient poorly.", "The remaining notes are on the crystal's structure and ground state.", "At its size, the gap in r²SCAN+rVV10 is typically 20 to 40% too narrow, by our tests, and can be under half the real one."]}, "run_times": {"this_property": ["r²SCAN+rVV10 single point with electric field gradients (10 atoms, 147 k-points): 21 s on 4 vCPUs (AMD EPYC).", "r²SCAN+rVV10 single point (10 atoms, 147 k-points): 29 s on 4 vCPUs (AMD EPYC).", "Together these used 3.3 vCPU-minutes."]}}